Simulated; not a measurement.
{"formula": "Rb2BaU2O7", "space_group": "I4/mmm", "property": "magnetic ground state among collinear orders", "method": {"name": "r²SCAN+U (U = 1 eV on uranium)", "program": "dft", "known_error": "On oxides and halides of Ce and uranium we have tested it on only two measured magnets, which are too few to give its error."}, "notes": ["The moments are spins alone, and a site's is that within a sphere whose radius is about 0.4 of its atom's shortest bond.", "A label such as O2 counts that element's sites, in the structure's order.", "The values with spin–orbit coupling rest on a further run, with no atom moved and the spins started along c. All the others leave it out. A small change in an actinide's spin doesn't show that the coupling matters little.", "The moments on uranium are the spins alone, without the orbital moment, which opposes the spin and is usually as large or larger. The real moments on uranium, and their order, may be quite different, or they may vanish.", "In our tests on UO₂, CeO₂ and CeF₃, the gap in r²SCAN+U was about 1 to 3 eV too narrow (against the measured gaps in Chen and Kaltsoyannis, J. Phys. Chem. C 126, 11426, 2022; Lukens et al., Chemical Science, 2023; and Itoh et al., Journal of Luminescence, 2009).", "With spin–orbit coupling a gap in r²SCAN+U is usually too narrow, so it needn't be nearer the real one than the gap without."], "caution": "Some of these results are doubtful; see the notes after them.", "values": {"magnetic_order": "antiferromagnetic", "kind_of_order_is_decided_in_this_method": true, "net_moment_μB_per_formula_unit": 0.0, "site_moments_μB": {"U": [0.85, -0.85], "O2": [0.04, -0.04]}, "with_spin_orbit": {"sizes_of_spin_moments_μB": {"U": 0.8}}, "without_it_on_the_same_k_points": {"sizes_of_spin_moments_μB": {"U": 0.85}}, "list_of_orders": [{"order": "the ground state's order (spins opposed in all of the U–U pairs at 4.39 Å and half at 7.68 Å)", "energy_meV_per_magnetic_atom": -8.8}, {"order": "spins opposed in 3/5 of the U–U pairs at 4.39 Å and half at 7.68 Å", "energy_meV_per_magnetic_atom": -6.2}, {"order": "spins opposed in 4/5 of the U–U pairs at 4.39 Å and half at 7.68 Å", "energy_meV_per_magnetic_atom": -5.0}, {"order": "spins opposed in 1/5 of the U–U pairs at 4.39 Å and none at 7.68 Å", "energy_meV_per_magnetic_atom": -3.9}, {"order": "parallel spins", "energy_meV_per_magnetic_atom": 0}]}, "structure": {"cell": {"a": 4.386, "c": 22.818}, "sites": [["Rb", "4e", 0, 0, 0.1927], ["Ba", "2a", 0, 0, 0], ["U", "4e", 0, 0, 0.4039], ["O", "2b", 0, 0, 0.5], ["O", "4e", 0, 0, 0.3171], ["O", "8g", 0, 0.5, 0.0867]], "relaxed_in": "r²SCAN+U (U = 1 eV on uranium)", "starting_structure": "a calculated one from the Alexandria database"}, "ground_state": {"method": "r²SCAN+U", "program": "dft", "energy_above_hull_meV_per_atom": 0}, "notes_on_the_results": {"notes": ["By their coarse meshes of k-points, the list's energies can be several meV off.", "Spins are opposed in all of the U–U pairs at 4.39 Å and in none at 6.20 Å. The pairs that O bridges at over 140° are U–O–U at 4.39 Å (169 to 180°), all opposed.", "This is the lowest state found from nine collinear starts. The list's distances and energies, per U, are from rougher runs with fewer k-points, on the structure relaxed from parallel spins. With the full k-points, and relaxed only where that promised a gain, this state lies 8.7 meV per U below parallel spins. Relaxing this order promised next to no gain, so its structure is the one to which the parallel start relaxed. The list leaves out further states, from −3.8 up.", "The electrons with a U may settle in several states, and this is the lowest that a search found in this cell."]}}